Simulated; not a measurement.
{"formula": "C13H19NO3", "space_group": "P-1", "property": "orbital make-up of the electronic states", "method": {"name": "r²SCAN+rVV10, with Löwdin's projections of the states", "program": "our DFT code", "known_error": "In our tests on 61 crystals, our DFT code and VASP agreed within 0.05 eV on a centre and 1 point on a share nine times in ten, but another choice of orbitals often changes a share by 10 to 60% of itself, and typically moves a centre by 0.1 eV, or by 0.3 for an early metal's d and 0.7 for a metal's p."}, "notes": ["Our DFT code projects the states on free atoms' orbitals, made orthogonal by Löwdin's method, and our own script averages over energy, so counts and shares are approximate.", "A shell's centre is the mean energy of the middle 80% of its filled states, over all its element's atoms, and its marks are the means around their 10% and 90% points. Its count includes its share of the bonds, so a formally empty shell has one too.", "Energies are from the valence-band top, and states are counted down to −12 eV. A shell may have gaps between its marks, so its centre is a mean and needn't be a level. Weight in a distant band can pull a mark far out, and the centre too.", "The shares of the highest filled and the lowest empty state are means over any states that are degenerate with them. Those within 0.3 eV can differ, since a flatter band nearby can outweigh that state.", "The rest of the states lies in shells that aren't named, such as most elements' outer s, or in no orbital, as between the atoms.", "The remaining notes are on the crystal's structure and ground state.", "In a crystal of molecules, the gap in r²SCAN+rVV10 was typically 35 to 45% narrower than by G₀W₀ in our tests."], "caution": "Some of these results are doubtful; see the notes after them.", "structure": {"cell": {"a": 5.22, "b": 10.34, "c": 10.993, "alpha": 94.3, "beta": 102.14, "gamma": 102.64}, "sites": [["C", "2i", 0.0201, 0.4178, 0.3152], ["C", "2i", 0.0651, 0.5683, 0.3418], ["C", "2i", 0.1964, 0.7574, 0.0688], ["C", "2i", 0.216, 0.8934, 0.0888], ["C", "2i", 0.2572, 0.6463, 0.7676], ["C", "2i", 0.3278, 0.0701, 0.7897], ["C", "2i", 0.3322, 0.1456, 0.4715], ["C", "2i", 0.3421, 0.6361, 0.4241], ["C", "2i", 0.3489, 0.2063, 0.8068], ["C", "2i", 0.3811, 0.7859, 0.457], ["C", "2i", 0.4159, 0.7061, 0.1226], ["C", "2i", 0.4539, 0.9814, 0.1577], ["C", "2i", 0.4638, 0.126, 0.1705], ["H", "2i", 0.0435, 0.3739, 0.4033], ["H", "2i", 0.0397, 0.6099, 0.2525], ["H", "2i", 0.0919, 0.4084, 0.6139], ["H", "2i", 0.0441, 0.9312, 0.0488], ["H", "2i", 0.1448, 0.2806, 0.052], ["H", "2i", 0.1745, 0.3946, 0.2692], ["H", "2i", 0.1255, 0.8242, 0.7934], ["H", "2i", 0.1413, 0.0058, 0.7332], ["H", "2i", 0.1878, 0.1572, 0.5282], ["H", "2i", 0.182, 0.2474, 0.7656], ["H", "2i", 0.2386, 0.8035, 0.5131], ["H", "2i", 0.2381, 0.5224, 0.0552], ["H", "2i", 0.2863, 0.6025, 0.8557], ["H", "2i", 0.2776, 0.189, 0.385], ["H", "2i", 0.3083, 0.0388, 0.4463], ["H", "2i", 0.3302, 0.8303, 0.3703], ["H", "2i", 0.3757, 0.5893, 0.5106], ["H", "2i", 0.4155, 0.6279, 0.7223], ["H", "2i", 0.4964, 0.6181, 0.3753], ["O", "2i", 0.0294, 0.3309, 0.0014], ["O", "2i", 0.2532, 0.1683, 0.1485], ["O", "2i", 0.4068, 0.5742, 0.1096], ["N", "2i", 0.2923, 0.7897, 0.7915]], "relaxed_in": "r²SCAN+rVV10", "starting_structure": "a measured one from the Crystallography Open Database"}, "values": {"filled_shells": {"C 2p": {"electrons_per_atom": 2.8, "centre_eV": -4.98, "lower_mark_eV": -9.4, "upper_mark_eV": -1.7}, "H 1s": {"electrons_per_atom": 0.7, "centre_eV": -5.5, "lower_mark_eV": -10.2, "upper_mark_eV": -2.5}, "O 2p": {"electrons_per_atom": 4.7, "centre_eV": -4.62, "lower_mark_eV": -9.3, "upper_mark_eV": -1.1}, "N 2p": {"electrons_per_atom": 3.7, "centre_eV": -5.7, "lower_mark_eV": -10.4, "upper_mark_eV": -1.1}}, "shares_within_0.3_eV_of_the_valence_band_top_percent": {"C 2p": 62, "O 2p": 31, "N 2p": 5, "H 1s": 1, "the rest": 2}, "shares_within_0.3_eV_of_the_conduction_band_bottom_percent": {"C 2p": 71, "O 2p": 13, "N 2p": 9, "H 1s": 2, "the rest": 4}, "shares_of_the_highest_filled_state_percent": {"C 2p": 59, "O 2p": 31, "N 2p": 7, "H 1s": 1, "the rest": 1}, "shares_of_the_lowest_empty_state_percent": {"C 2p": 72, "O 2p": 11, "N 2p": 9, "H 1s": 2, "the rest": 4}}, "ground_state": {"method": "r²SCAN+rVV10", "program": "our DFT code", "energy_above_hull_meV_per_atom": 111, "magnetic_order": "none"}, "notes_on_the_results": {"notes": ["What a shell has below the lowest energy that is counted, as in the 2s bands of N, O and F, is left out, so its count can be short. That limit may run through a band here, so the marks and centres of H 1s and N 2p may depend on it."]}, "run_times": {"this_property": ["Our DFT code, r²SCAN+rVV10 single point with density of states (72 atoms, 45 k-points, 396-point k-mesh for the density of states): 2.7 min on 16 vCPUs (Intel Xeon)."]}}